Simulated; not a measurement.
{"material": "amorphous SiO₂/largely crystalline HfO₂ with an oxide layer of 75% C and 25% Al", "family": "dipole layers between amorphous silica and largely crystalline hafnia", "design": {"dopant": "C", "codopant": "Al", "share": 25}, "added_cations_1e14_per_cm2": {"Al": 1.81, "C": 5.44}, "method": "Learned potentials made this structure. NEP89 quenched the two films, and PET-MAD relaxed them, and then, with every mass set to 25 u, melted the middle of the stack at 5000 K, held it at 3200 K for 4.5 ps, cooled it to 1400 K in 9 ps and then to 100 K, and relaxed it. r²SCAN at 500 eV (PAW, Γ point, dipole correction) then relaxed it for up to 12 steps, towards 0.12 eV/Å. Atoms tagged 0 stayed where the potentials put them, and those tagged 2 moved as one body. The undoped stacks' and crystalline oxides' values were calculated beforehand in the DFT code, with the same PAW files. A threshold shift is the vacuum step of a blank, which is the same stack with a layer of HfO₂, less this stack's. In trials with C alone, no chain of bonds joined the silica to the hafnia in 12 of 16 cells. The shift of such a cell is that of two separate faces with the oxide between them, and not of a bonded gate stack. About half of the carbon was free CO₂.", "check_against_measurements": "This method missed its check: for six elements, differences between mean shifts were 0.32 V off, where 0.25 was allowed and predicting no change gives 0.44. That supports a large change's direction, and not its size. The other quantities are unchecked. Measured with Al alone, in other stacks: +40 mV for each 10¹⁴/cm² (Suarez-Segovia et al., IEEE Electron Device Letters), and +0.12 V for 0.56 nm of its oxide (Zheng et al., IEEE Transactions on Electron Devices, 2022). No measured shift was compared for C.", "limits": "There is no silicon channel, gate metal or fixed charge, and the layer was put at the interface by hand. The potentials have no explicit long-range electrostatics. PET-MAD's energies favour large dipoles more than r²SCAN's do, so it probably exaggerates differences between layers. The slab's free faces can set its gap. The melt's height is fixed by an assumed volume for each oxide, which the added thickness mostly repeats.", "note": "This is one small glass. Its step scatters from glass to glass by 0.6 to 1.2 V, depending on the layer, so only the mean of many is a prediction. A state's shares are as the DFT code divides it among the atoms, and another division would give other shares.", "zero_of_the_shifts": "The blank only adds HfO₂ to HfO₂, which should shift nothing, yet its vacuum step lies 0.26 ± 0.05 V from that of the stack with no layer, for an unknown cause. So the zero of these shifts is unsure by about that much, and those from the blank were mostly more negative than the measured ones.", "threshold_shift_of_all_cells_V": {"mean": -0.354, "standard_error": 0.119, "cells": 121, "mean_from_the_stack_with_no_layer": -0.088}, "left_out_of_the_mean_because": "the gap was under 0.2 eV", "r2SCAN": {"vacuum_step_hafnia_less_silica_eV": -1.683, "slab_gap_eV": 0.017, "highest_filled_state_shares": {"Si": 0.02, "O": 0.96, "Hf": 0.01, "C": 0.01, "Al": 0.0}, "lowest_empty_state_shares": {"Si": 0.01, "O": 0.96, "Hf": 0.01, "C": 0.01, "Al": 0.0}, "threshold_shift_V": 0.442, "largest_force_left_eV_per_angstrom": 2.043, "dopants": {"Al": {"effective_coordination_number": 4.94, "oxygen_bond_angstrom": 1.842, "share_of_its_oxygens_on_Si": 0.0, "share_of_its_oxygens_on_Hf": 0.75}, "C": {"effective_coordination_number": 2.15, "oxygen_bond_angstrom": 1.197, "share_of_its_oxygens_on_Si": 0.08, "share_of_its_oxygens_on_Hf": 0.23}}, "Si_O_Si_bridges": 48, "oxygens_on_one_Si": 1, "O_O_bonds": 0}, "structure_from_the_learned_potentials": {"cell_angstrom": [10.5, 10.5, 30.0], "elements": "Si Si O O O O Si Si O Si Si Si O O Si O O O O O Si Si Si O Si Si O O Si Si O Si O O O O O Si Si O O O O O O O O O O O Si O Si O O O Si O O O Si O O O O O O O O Si Si O O O O O Hf Hf Hf O O O Hf O O O O O Hf O Hf O Hf O O O O Hf O O Hf O Hf Hf Hf O O Hf Hf O Hf O O O O O Hf O O O O O Hf Hf Hf O Hf O Hf O O O O O O Hf O O O O O Hf O Hf O O O O C O Al O C C C C O O C O O O Al O O O O", "tags": "11101110100010000010101010011111000100001110011001001010010111100110010111211111121212222121212112221222111211222212111221212112221111222222112111111111111111111111111", "positions_angstrom": [[1.874, 0.026, 12.341], [8.105, 1.062, 9.3], [1.912, 5.725, 9.636], [2.651, 1.291, 7.291], [2.954, 9.404, 12.914], [8.181, 9.441, 12.345], [3.986, 8.273, 12.281], [8.625, 1.405, 6.181], [7.433, 6.78, 12.665], [2.862, 2.906, 7.221], [1.826, 6.92, 8.574], [10.411, 3.842, 6.132], [3.644, 6.78, 12.838], [6.499, 3.457, 7.455], [7.624, 4.631, 7.499], [4.256, 3.054, 6.3], [7.015, 5.874, 6.675], [8.949, 10.359, 5.759], [5.591, 8.615, 12.377], [7.37, 8.236, 5.633], [9.252, 0.15, 12.007], [3.783, 0.12, 7.328], [2.733, 4.381, 10.039], [3.461, 9.398, 6.297], [7.142, 8.205, 11.945], [7.291, 8.768, 8.839], [8.755, 1.414, 7.824], [8.245, 4.122, 13.454], [9.272, 3.177, 12.626], [7.792, 3.925, 10.349], [8.893, 1.574, 12.744], [3.99, 5.188, 12.589], [2.096, 7.242, 5.428], [6.136, 8.044, 7.949], [7.091, 1.838, 5.695], [2.838, 4.188, 13.208], [9.135, 4.276, 7.044], [0.604, 6.722, 5.915], [6.324, 7.329, 6.486], [3.176, 3.6, 8.68], [2.196, 1.551, 12.807], [0.265, 10.22, 12.492], [7.366, 2.398, 9.858], [7.843, 4.937, 9.062], [9.776, 2.42, 5.549], [7.322, 8.065, 10.304], [1.55, 8.392, 9.2], [1.421, 3.504, 6.714], [3.222, 7.095, 7.751], [9.242, 3.649, 11.057], [3.409, 7.758, 6.273], [8.639, 8.682, 7.88], [7.006, 5.194, 13.051], [4.869, 7.239, 5.764], [3.653, 8.258, 10.693], [10.0, 7.893, 5.65], [8.78, 8.806, 6.232], [2.124, 10.473, 10.726], [7.026, 10.352, 9.087], [6.862, 4.607, 11.441], [1.799, 3.11, 12.551], [5.39, 4.934, 13.314], [1.812, 3.395, 10.937], [5.224, 0.85, 7.104], [3.758, 9.966, 8.789], [0.307, 3.361, 13.14], [3.972, 4.861, 10.972], [0.204, 5.249, 5.295], [0.657, 6.54, 7.533], [2.754, 9.291, 9.844], [5.748, 2.313, 6.583], [9.185, 0.484, 10.389], [4.1, 0.042, 16.395], [6.222, 2.418, 20.91], [7.917, 2.489, 24.7], [3.565, 2.588, 17.51], [7.481, 6.054, 19.194], [4.783, 4.355, 20.599], [4.794, 7.742, 20.575], [8.598, 4.188, 18.98], [8.956, 2.5, 20.788], [2.667, 5.994, 24.694], [10.043, 7.754, 20.523], [10.358, 2.492, 24.643], [8.929, 9.517, 20.831], [7.919, 5.988, 24.695], [2.66, 9.493, 24.697], [10.312, 7.745, 22.686], [9.063, 7.741, 24.273], [0.92, 7.702, 19.065], [6.476, 9.489, 23.172], [0.98, 2.5, 21.029], [9.064, 0.738, 24.275], [0.967, 5.991, 21.034], [7.589, 4.236, 22.883], [3.421, 0.648, 19.01], [8.639, 7.818, 18.978], [3.81, 0.74, 24.273], [5.062, 0.739, 22.688], [7.592, 0.737, 22.887], [2.234, 2.49, 19.151], [5.063, 7.738, 22.686], [3.81, 7.742, 24.27], [3.813, 4.241, 24.274], [10.043, 0.789, 20.526], [3.652, 9.48, 20.857], [2.297, 9.483, 17.207], [1.227, 5.994, 23.167], [7.445, 9.446, 19.423], [6.224, 5.979, 21.018], [6.477, 5.988, 23.172], [7.59, 7.74, 22.885], [5.062, 4.24, 22.69], [10.314, 0.74, 22.687], [0.946, 9.5, 20.987], [10.359, 5.993, 24.64], [2.218, 6.056, 19.389], [6.223, 9.509, 21.085], [6.035, 2.352, 17.634], [2.34, 7.744, 22.878], [2.342, 0.744, 22.881], [3.407, 7.73, 19.087], [6.476, 2.486, 23.173], [7.429, 2.555, 19.233], [1.224, 9.494, 23.167], [8.447, 0.755, 19.02], [4.763, 0.667, 20.595], [10.354, 9.494, 24.642], [1.227, 2.492, 23.169], [2.665, 2.493, 24.698], [6.072, 4.377, 19.038], [6.168, 7.747, 19.126], [8.965, 5.986, 20.687], [3.621, 6.013, 20.939], [5.101, 9.489, 24.64], [9.064, 4.238, 24.27], [5.107, 2.489, 24.646], [5.109, 5.993, 24.646], [7.912, 9.49, 24.705], [2.341, 4.242, 22.883], [0.928, 0.837, 19.049], [10.074, 4.211, 20.501], [10.313, 4.238, 22.684], [2.198, 9.437, 19.276], [5.829, 0.229, 18.906], [10.434, 5.949, 16.261], [3.644, 4.638, 18.836], [3.687, 2.571, 20.594], [2.81, 10.25, 16.276], [6.856, 9.855, 15.428], [4.688, 1.11, 17.664], [1.054, 4.244, 19.069], [6.62, 5.472, 16.093], [3.67, 7.03, 16.273], [6.486, 0.197, 14.781], [9.924, 1.273, 16.436], [4.514, 7.669, 15.823], [2.813, 6.372, 16.714], [0.044, 6.371, 15.186], [7.242, 5.934, 17.12], [10.233, 2.354, 16.735], [0.178, 6.8, 14.118], [4.908, 3.834, 17.639], [9.58, 0.207, 16.156], [7.109, 5.674, 14.947], [5.484, 4.831, 16.273], [2.13, 0.15, 15.343]]}, "structure_after_r2SCAN": {"cell_angstrom": [10.5, 10.5, 30.0], "elements": "Si Si O O O O Si Si O Si Si Si O O Si O O O O O Si Si Si O Si Si O O Si Si O Si O O O O O Si Si O O O O O O O O O O O Si O Si O O O Si O O O Si O O O O O O O O Si Si O O O O O Hf Hf Hf O O O Hf O O O O O Hf O Hf O Hf O O O O Hf O O Hf O Hf Hf Hf O O Hf Hf O Hf O O O O O Hf O O O O O Hf Hf Hf O Hf O Hf O O O O O O Hf O O O O O Hf O Hf O O O O C O Al O C C C C O O C O O O Al O O O O", "tags": "11101110100010000010101010011111000100001110011001001010010111100110010111211111121212222121212112221222111211222212111221212112221111222222112111111111111111111111111", "positions_angstrom": [[1.896, 0.036, 12.31], [8.118, 1.047, 9.286], [1.919, 5.731, 9.649], [2.651, 1.291, 7.291], [2.968, 9.409, 12.916], [8.202, 9.473, 12.344], [4.016, 8.289, 12.271], [8.625, 1.405, 6.181], [7.492, 6.804, 12.579], [2.862, 2.906, 7.221], [1.826, 6.92, 8.574], [10.411, 3.842, 6.132], [3.693, 6.782, 12.822], [6.499, 3.457, 7.455], [7.624, 4.631, 7.499], [4.256, 3.054, 6.3], [7.015, 5.874, 6.675], [8.949, 10.359, 5.759], [5.62, 8.632, 12.39], [7.37, 8.236, 5.633], [9.279, 0.17, 11.988], [3.783, 0.12, 7.328], [2.746, 4.391, 10.024], [3.461, 9.398, 6.297], [7.163, 8.255, 11.92], [7.291, 8.768, 8.839], [8.755, 1.414, 7.824], [8.285, 4.152, 13.419], [9.326, 3.194, 12.607], [7.838, 3.909, 10.315], [8.93, 1.601, 12.722], [4.023, 5.197, 12.551], [2.096, 7.242, 5.428], [6.136, 8.044, 7.949], [7.091, 1.838, 5.695], [2.906, 4.185, 13.209], [9.135, 4.276, 7.044], [0.604, 6.722, 5.915], [6.324, 7.329, 6.486], [3.176, 3.6, 8.68], [2.23, 1.553, 12.806], [0.287, 10.238, 12.485], [7.399, 2.392, 9.869], [7.843, 4.937, 9.062], [9.776, 2.42, 5.549], [7.335, 8.086, 10.302], [1.553, 8.383, 9.223], [1.421, 3.504, 6.714], [3.222, 7.095, 7.751], [9.283, 3.679, 11.043], [3.409, 7.758, 6.273], [8.639, 8.682, 7.88], [7.076, 5.238, 12.987], [4.869, 7.239, 5.764], [3.681, 8.278, 10.695], [10.0, 7.893, 5.65], [8.78, 8.806, 6.232], [2.138, 10.478, 10.711], [7.026, 10.352, 9.087], [6.896, 4.624, 11.402], [1.846, 3.118, 12.548], [5.46, 4.932, 13.251], [1.851, 3.402, 10.946], [5.224, 0.85, 7.104], [3.758, 9.966, 8.789], [0.353, 3.38, 13.135], [4.002, 4.871, 10.951], [0.204, 5.249, 5.295], [0.657, 6.54, 7.533], [2.761, 9.287, 9.832], [5.748, 2.313, 6.583], [9.209, 0.487, 10.376], [4.396, 0.047, 16.231], [6.486, 2.396, 20.719], [8.181, 2.479, 24.517], [3.85, 2.592, 17.355], [7.749, 6.036, 19.077], [5.049, 4.339, 20.437], [5.068, 7.736, 20.401], [8.889, 4.193, 18.801], [9.225, 2.492, 20.604], [2.931, 5.983, 24.51], [10.302, 7.736, 20.358], [10.623, 2.482, 24.459], [9.184, 9.501, 20.627], [8.183, 5.977, 24.512], [2.924, 9.482, 24.514], [10.576, 7.734, 22.503], [9.327, 7.73, 24.089], [1.199, 7.716, 18.901], [6.74, 9.478, 22.989], [1.242, 2.474, 20.819], [9.328, 0.728, 24.091], [1.218, 5.977, 20.832], [7.854, 4.225, 22.7], [3.7, 0.624, 18.814], [8.913, 7.771, 18.814], [4.075, 0.73, 24.09], [5.327, 0.729, 22.505], [7.856, 0.726, 22.703], [2.466, 2.438, 18.987], [5.327, 7.728, 22.502], [4.075, 7.731, 24.086], [4.077, 4.231, 24.091], [10.295, 0.763, 20.347], [3.902, 9.473, 20.688], [2.617, 9.41, 16.975], [1.491, 5.983, 22.983], [7.72, 9.43, 19.2], [6.475, 5.968, 20.831], [6.741, 5.977, 22.988], [7.855, 7.73, 22.701], [5.327, 4.229, 22.506], [10.578, 0.73, 22.504], [1.203, 9.497, 20.812], [10.624, 5.982, 24.456], [2.477, 6.04, 19.194], [6.482, 9.506, 20.876], [6.335, 2.373, 17.423], [2.605, 7.734, 22.695], [2.606, 0.733, 22.698], [3.686, 7.733, 18.892], [6.74, 2.476, 22.99], [7.724, 2.553, 19.06], [1.488, 9.483, 22.984], [8.734, 0.75, 18.819], [5.043, 0.658, 20.43], [10.619, 9.483, 24.459], [1.492, 2.482, 22.986], [2.93, 2.482, 24.515], [6.361, 4.34, 18.887], [6.44, 7.728, 18.958], [9.216, 5.966, 20.552], [3.87, 5.998, 20.74], [5.366, 9.478, 24.457], [9.328, 4.227, 24.087], [5.372, 2.478, 24.463], [5.373, 5.982, 24.462], [8.176, 9.479, 24.522], [2.606, 4.232, 22.7], [1.201, 0.779, 18.86], [10.354, 4.208, 20.329], [10.578, 4.228, 22.501], [2.468, 9.426, 19.172], [6.108, 0.25, 18.723], [10.248, 5.363, 16.072], [3.955, 4.673, 18.631], [3.948, 2.562, 20.392], [3.117, 10.281, 16.178], [7.542, 9.245, 16.659], [5.004, 1.148, 17.534], [1.356, 4.222, 18.891], [6.761, 5.553, 15.976], [3.456, 6.906, 16.145], [7.297, -0.648, 15.712], [10.387, 1.152, 16.222], [4.258, 7.496, 15.572], [2.633, 6.288, 16.7], [-0.085, 5.909, 15.061], [7.447, 5.978, 16.962], [10.658, 2.256, 16.463], [0.102, 6.466, 14.059], [5.185, 3.837, 17.501], [10.092, 0.059, 15.975], [7.164, 5.832, 14.809], [5.654, 4.902, 16.16], [2.386, 0.356, 15.367]]}, "run_times": ["melt and quench of 2 cells with the learned potential PET-MAD, 64 runs (167 atoms): 2,160 to 5,905 s each on 4 vCPUs (AMD EPYC, Intel Xeon).", "r²SCAN relaxation, 125 runs (167 atoms): 148 to 845 s each on 16 vCPUs (AMD EPYC, Intel Xeon).", "HSE06 single point, 4 runs (167 atoms): 375 to 515 s each on 16 vCPUs (AMD EPYC)."]}